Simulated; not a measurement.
{"formula": "P4O10", "space_group": "I-43m", "property": "relaxed structure and ground state", "method": {"name": "r²SCAN0", "program": "dft", "in_general": "The crystal is relaxed with density functional theory in a plane-wave PAW code, using r²SCAN0, a hybrid of r²SCAN with a quarter of exact exchange, with spin. DFT starts from a learned potential's guess (PET-MAD or PET-OMat) where that lies near the starting structure, and from the starting structure too where the guess goes far. A few collinear magnetic orders are tried wherever a moment survives, and the relaxation keeps the starting symmetry unless such an order lowers it. All this is at 0 K, for perfectly ordered crystals, without zero-point energy, spin–orbit coupling, a Hubbard U or long-range dispersion forces. Here r²SCAN relaxes each crystal first and searches its magnetic orders. r²SCAN0 then relaxes it again on a coarser k-mesh, and its energy is corrected to the usual mesh by the change that r²SCAN shows between the two. In HSE06, where we tested it, that leaves an error of about 2 meV per atom in an insulator, and up to 20 in a metal. Where both functionals give a crystal no moments and a gap of over 0.15 eV, and r²SCAN shows that the coarser mesh displaces its structure, that is corrected in the same way."}, "notes": ["Its formula, as written here, counts as 2 formula units."], "structure": {"cell": {"a": 7.802}, "sites": [["P", "8c", 0.1264, 0.1264, 0.1264], ["O", "8c", 0.2321, 0.2321, 0.2321], ["O", "12e", 0.2235, 0, 0]], "relaxed_in": "r²SCAN0", "starting_structure": "a measured one from the Crystallography Open Database", "before_relaxation": {"space_group": "R3c", "cell": {"a": 10.229, "c": 13.526}, "sites": [["P", "6a", 0, 0, 0], ["P", "18b", 0.0152, 0.1641, 0.1688], ["O", "6a", 0, 0, 0.3883], ["O", "18b", 0.0169, 0.1468, 0.0515], ["O", "18b", 0.0275, 0.2974, 0.207], ["O", "18b", 0.1417, 0.0169, 0.7004]]}}, "values": {"volume_Å3_per_atom": 16.96, "density_g_per_cm3": 1.99, "formation_energy_eV_per_atom": -2.13, "band_gap_eV": 9.22, "least_direct_gap_eV": 9.37, "magnetic_order": "none"}, "measured": ["The calculation began from the structure of COD 2310555 (Cruickshank, Acta Crystallographica 17, 677, 1964)."], "notes_on_the_results": {"notes": ["Relaxed P₄O₁₀ (its formula unit is taken as P₂O₅): space group I-43m, 14 atoms in the primitive cell, 16.96 Å³ per atom, 1.99 g/cm³", "The crystal began in space group R3c with 28 atoms in the primitive cell, and ended within 0.03 Å of this higher symmetry.", "Neighbours: P has 4 O (1 at 1.43 and 3 at 1.59 Å). O1 has 1 P at 1.43 Å. O2 has 2 P at 1.59 Å (123° apart).", "The strongest bonds, judged by their lengths, form separate P₄O₁₀ groups, and the shortest contact between those is O–O at 2.98 Å.", "DFT ends in this structure both from the starting structure and from a learned potential's guess. Those two relaxations were in r²SCAN, from whose result r²SCAN0 went on.", "Formation energy: −2.130 eV per atom, from black P (space group Cmce; measured enthalpies usually start from red P or else from white P, which lies higher) and O₂ molecules.", "Magnetism: no moments.", "r²SCAN had relaxed the crystal to 17.31 Å³ per atom.", "The first relaxation, in r²SCAN, raised the starting structure's symmetry, so r²SCAN0 began with the higher symmetry.", "Band gap (r²SCAN0): 9.22 eV, indirect, from H to Γ. The least direct gap is 9.37 eV, at Γ. On this structure r²SCAN's gap is 6.86 eV, and its least direct gap is 7.00 eV."]}, "run_times": {"this_calculation": ["r²SCAN single point, 4 runs: from 14 s (28 atoms, 2×2×2 k-mesh) to 41 s (28 atoms, 3×3×3 k-mesh, spin-polarised) on 4 vCPUs (Intel Xeon), summing to 1.9 min.", "r²SCAN single point (28 atoms, 108 k-points): 11 s on 16 vCPUs (Intel Xeon).", "r²SCAN relaxation, 6 runs (28 atoms): from 6 s (3×3×3 k-mesh, 2 steps) to 42 s (3×3×3 k-mesh, 17 steps) on 16 vCPUs (AMD EPYC), summing to 92 s.", "r²SCAN0 relaxation (28 atoms, 2×2×2 k-mesh, 10 steps): 42 s on 16 vCPUs (AMD EPYC).", "r²SCAN single point with band energies, 2 runs (14 atoms, 32 k-points): 19 s (bands at 19 k-points) and 19 s (bands at 4 k-points) on 4 vCPUs (Intel Xeon).", "r²SCAN0 single point with band energies, 2 runs (14 atoms, 3×3×3 k-mesh, bands at 1 k-point): 11 to 12 s each on 16 vCPUs (Intel Xeon).", "Together these used 55 vCPU-minutes."]}}